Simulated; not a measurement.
{"formula": "DyCuOSe", "space_group": "P4/nmm", "property": "Seebeck coefficient against doping and temperature", "of": {"carriers": "electrons"}, "method": {"name": "Boltzmann equation at a constant relaxation time, on r²SCAN's bands with spin–orbit coupling", "program": "VASP 6.6.1 and BoltzTraP2 26.3.1", "known_error": "In our only tests with gaps over 1 eV in r²SCAN, on three oxides and TiCoSb, whose gaps reach 2.2 eV, it fell short of all 14 measured coefficients, typically by a third. Our checks add no k-points between the lines that a note describes, so a value can occasionally be off by several times what they show, above all where many bands cross near an edge, as in a supercell."}, "notes": ["The bands are VASP's, with its own PAW files, since our DFT code can't give spin–orbit coupling with the PAW files that we made to hold 4f in the core. So their gap without the coupling can differ from the ground state's.", "Each mass is that of one parabolic band with as many electrons and the same conductivity or Seebeck coefficient.", "The values without an axis are for grains of all orientations side by side.", "While one sign of carrier conducts, the coefficient depends on how the relaxation time changes with energy, and not on its length. The second set of values has scattering in proportion to the density of states, which in doped crystals missed measurements by more, nearly always falling short, and sometimes had the wrong sign.", "Doping only moves the Fermi level in the static crystal's bands, which is crude at 10²¹ per cm³. Phonon drag and polarons are left out, and whether the crystal can be so doped or so heated isn't calculated.", "The remaining notes are on the crystal's structure and ground state.", "Dy is calculated as trivalent, with its 4f electrons held in the core, so their moment and levels are left out. Its PAW file is pslibrary's, regenerated with an added f projector that was set by agreement with VASP.", "r²SCAN puts Cu's and Ag's filled d levels too high, so such a compound's gap is typically 0.6 to 1.1 eV too narrow, and can close."], "caution": "Some of these results are doubtful; see the notes after them.", "values": {"net_doping_per_cm3": [1e+18, 1e+19, 1e+20, 1e+21], "seebeck_coefficient_microvolt_per_K": {"300 K": [-325, -146, -42, null], "600 K": [-418, -228, -85, null], "900 K": [-483, -290, -135, null]}, "seebeck_coefficient_with_scattering_by_density_of_states_microvolt_per_K": {"300 K": [-275, -103, -12, null], "600 K": [-361, -172, -30, null], "900 K": [-413, -220, -55, null]}, "seebeck_coefficient_by_axis_microvolt_per_K": {"a": {"300 K": [-325, -146, -44, null], "600 K": [-421, -230, -89, null], "900 K": [-487, -294, -138, null]}, "c": {"300 K": [-322, -143, -35, null], "600 K": [-411, -220, -69, null], "900 K": [-470, -277, -120, null]}}, "conductivity_over_relaxation_time_1e18_per_ohm_m_s": {"300 K": [0.1, 0.98, 7.7, null], "600 K": [0.093, 0.9, 7.3, null], "900 K": [0.082, 0.8, 6.6, null]}, "conductivity_over_relaxation_time_by_axis_1e18_per_ohm_m_s": {"a": {"300 K": [0.12, 1.1, 9.2, null], "600 K": [0.11, 1.1, 8.8, null], "900 K": [0.096, 0.94, 8.0, null]}, "c": {"300 K": [0.071, 0.67, 4.7, null], "600 K": [0.062, 0.6, 4.3, null], "900 K": [0.052, 0.5, 3.8, null]}}, "undoped_seebeck_coefficient_microvolt_per_K": {"900 K": -588}, "undoped_seebeck_coefficient_with_scattering_by_density_of_states_microvolt_per_K": {"900 K": -915}, "undoped_seebeck_coefficient_by_axis_microvolt_per_K": {"a": {"900 K": -530}, "c": {"900 K": -843}}, "undoped_conductivity_over_relaxation_time_1e18_per_ohm_m_s": {"900 K": 0.00021}, "undoped_conductivity_over_relaxation_time_by_axis_1e18_per_ohm_m_s": {"a": {"900 K": 0.00025}, "c": {"900 K": 0.00012}}, "undoped_carriers_of_each_sign_per_cm3": {"900 K": 2100000000000000.0}, "fermi_level_above_the_conduction_band_bottom_eV": {"300 K": [-0.03, 0.05, 0.25, null], "600 K": [-0.12, 0.01, 0.23, null], "900 K": [-0.24, -0.05, 0.2, null]}, "conductivity_mass_in_electron_masses": {"300 K": [0.28, 0.29, 0.37, null], "600 K": [0.3, 0.31, 0.39, null], "900 K": [0.35, 0.35, 0.43, null]}, "seebeck_mass_in_electron_masses": {"300 K": [0.27, 0.27, 0.3, null], "600 K": [0.28, 0.28, 0.32, null], "900 K": [0.31, 0.31, 0.38, null]}, "highest_power_factor_over_relaxation_time_1e10_W_per_m_K2_s": {"300 K": 2.1, "600 K": 11, "900 K": 33}, "doping_at_that_power_factor_per_cm3": {"300 K": 1e+19, "600 K": 6e+20, "900 K": 8e+20}, "seebeck_coefficient_at_that_power_factor_microvolt_per_K": {"300 K": -136, "600 K": -70, "900 K": -109}, "with_a_coefficient_of_at_least_100_microvolt_per_K": {"highest_power_factor_over_relaxation_time_1e10_W_per_m_K2_s": {"600 K": 5.7}, "doping_at_that_power_factor_per_cm3": {"600 K": 4e+19}, "seebeck_coefficient_at_that_power_factor_microvolt_per_K": {"600 K": -133}}, "gap_of_these_bands_eV": 1.65}, "structure": {"origin_choice": 2, "cell": {"a": 3.861, "c": 8.726}, "sites": [["Dy", "2c", 0.25, 0.25, 0.3716], ["Cu", "2a", 0.75, 0.25, 0], ["O", "2b", 0.75, 0.25, 0.5], ["Se", "2c", 0.25, 0.25, 0.8177]], "relaxed_in": "r²SCAN", "starting_structure": "a calculated one from the Materials Project"}, "ground_state": {"method": "r²SCAN", "program": "our DFT code", "energy_above_hull_meV_per_atom": 10, "magnetic_order_without_4f_moments": "none"}, "notes_on_the_results": {"notes": ["The bands have a gap of 1.65 eV, against a gap of 1.72 eV without spin–orbit coupling. The 4f electrons of Dy are held in the core. That leaves out their moments, which would scatter the carriers, and their levels, which may lie in the gap and trap them.", "Within 0.3 eV of their bottom, the conduction bands have minima at Γ (one valley).", "The sums count the calculated bands' states within 1.2 eV of the band edges, with BoltzTraP2's limit on the Fermi function's argument (fd._FD_XMAX) set to 60. For the second set, our script finds the mean squared velocity at each energy in bins of 0.005 meV, on up to eight randomly shifted k-meshes.", "BoltzTraP2 interpolated the bands from 307 k-points that symmetry leaves distinct, and misses further points near the edges by about 1 meV. The crystal's lattice planes lie up to 8.7 Å apart, so each k-point near a band edge was put on a line of 12 across the zone, at right angles to those planes. As a check, the sums were repeated with lines of half as many, and with a Fourier series that is smoother from one line to the next, each time with other random shifts. That changes the given tables of Seebeck coefficients and conductivities by 1% or less, with a coefficient's size taken as at least 86 μV/K and at most 500.", "The undoped values hang on the gap, and the coefficient above all on the assumption that electrons and holes have the same relaxation time. At 900 K they hold only for a perfect crystal, since a real one's defects can outnumber so few carriers. At 300 and 600 K so few carriers cross the gap that they aren't given.", "A null Seebeck coefficient at one doping is where the Fermi level would lie over 0.5 eV beyond the gap, which wasn't calculated.", "The highest power factor is sought among the dopings of 10¹⁷ to 10²¹ per cm³ that give the coefficient the carriers' own sign, and leave the Fermi level within 0.5 eV of the gap. At 600 and 900 K it is still rising at one of those limits. At 600 K its coefficient is under 100 μV/K in size, so the carriers' own conduction of heat would leave a poor thermoelectric."]}, "run_times": {"this_property": ["VASP, r²SCAN single point, 2 runs (8 atoms): 61 s (75 k-points, light settings) and 70 s (144 k-points) on 4 vCPUs (AMD EPYC).", "VASP, r²SCAN single point with band energies (8 atoms, 72 k-points, bands at 66 k-points): 2.8 min on 4 vCPUs (AMD EPYC).", "VASP, r²SCAN+SOC single point with band energies, 4 runs (8 atoms, 72 k-points): from 4.1 min (bands at 40 k-points) to 23 min (bands at 197 k-points) on 16 vCPUs, summing to 37 min.", "BoltzTraP2, band interpolation and Boltzmann transport, 3 runs (8 atoms, 6 bands): from 14 s to 25 s (both of those: 307 irreducible k-points) on 4 vCPUs (Intel Xeon), summing to 61 s.", "BoltzTraP2, band interpolation and search for valleys (8 atoms, 6 bands, 116 irreducible k-points): 2 s on 4 vCPUs (AMD EPYC).", "Together these used 10 vCPU-hours."]}}